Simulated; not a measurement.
{"formula": "Ta10Al6B", "space_group": "P-31m", "property": "relaxed structure and formation energy", "method": {"name": "r²SCAN", "program": "our DFT code", "known_error": "On alloys and other crystals with few anions or none in our tests, it missed measured formation enthalpies by 0.05 eV per atom and volumes by 1.5% on average. Its competing phases and elements may have used any of our builds. Put on one zero, their energies agreed within 0.13 meV per atom in nine of ten, but about one magnetic run in fifty ended in another state."}, "notes": ["A learned potential took the relaxation's first steps, and DFT finished it. No distortion of lower symmetry was looked for, except any that an order of spins or orbitals brings, so the crystal may be unstable against one.", "The values with spin–orbit coupling rest on a further run, with no atom moved. All the others leave it out. In our tests on six compounds, our DFT code and VASP differed by 0.01 eV per atom on average in the coupling's effect on the formation energy.", "The hull is built from a list of measured and predicted phases of these elements, in the same method. Most of those were relaxed by a learned potential and then loosely by DFT, which in a few left the potential's cell as it was.", "In our tests the cohesive energies of 22 transition metals missed by 0.4 eV per atom on average, and a compound carries its elements' errors in proportion.", "The states at the Fermi level are averaged over about 0.1 eV.", "A label such as Ta1 counts that element's sites, in the structure's order.", "The formation energy is relative to bcc Ta, fcc Al and α-rhombohedral B.", "Our list of phases has no other structure of this formula, so none was compared.", "The relaxed crystal is itself among the listed phases, one from the Materials Project."], "values": {"formation_energy_eV_per_atom": -0.351, "energy_above_hull_meV_per_atom": 31, "cohesive_energy_eV_per_atom": 6.66, "band_gap_eV": 0.0, "states_at_fermi_level_per_eV_per_atom": 0.59, "unenhanced_sommerfeld_coefficient_mJ_per_K2_per_mol_of_atoms": 1.4, "density_g_per_cm3": 11.89, "volume_Å3_per_atom": 16.29, "magnetic_order": "none", "formation_energy_with_spin_orbit_eV_per_atom": -0.362, "band_gap_with_spin_orbit_eV": 0.0, "states_at_fermi_level_with_spin_orbit_per_eV_per_atom": 0.56, "dimensions_of_bonding": 3, "is_polar": false, "nearest_neighbours_Å": {"Ta–B": 2.32, "Ta–Ta": 2.63, "Ta–Al": 2.71}, "neighbours": {"Ta1": "8 Ta (2 at 2.63 and 6 at 3.32 Å) and 6 Al at 2.71 Å", "Ta2": "8 Ta (2 at 2.63 and 6 at 3.28 Å) and 6 Al at 2.73 Å", "Ta3": "1 B at 2.32 Å, 5 Al at 2.73 to 2.95 Å and 10 Ta at 3.14 to 3.32 Å", "Al": "9 Ta at 2.71 to 2.95 Å and 2 Al at 3.01 and 3.09 Å", "B": "6 Ta at 2.32 Å [BTa₆ octahedron]"}, "lowest_mixture_of_other_formulas": [{"formula": "Ta5Al3B", "space_group": "P6_3/mcm", "share_of_atoms": 0.529, "formation_energy_eV_per_atom": -0.447, "structure_is_from": "OQMD"}, {"formula": "Ta2Al", "space_group": "P4_2/mnm", "share_of_atoms": 0.423, "formation_energy_eV_per_atom": -0.302, "structure_is_from": "the Materials Project"}, {"formula": "TaAl3", "space_group": "I4/mmm", "share_of_atoms": 0.047, "formation_energy_eV_per_atom": -0.369, "structure_is_from": "the Materials Project"}], "energy_above_that_mixture_meV_per_atom": 31}, "structure": {"cell": {"a": 7.794, "c": 5.264}, "sites": [["Ta", "2c", "1/3", "2/3", 0], ["Ta", "2d", "1/3", "2/3", 0.5], ["Ta", "6k", 0.2398, 0, 0.2602], ["Al", "6k", 0.4015, 0, 0.7544], ["B", "1a", 0, 0, 0]], "relaxed_in": "r²SCAN", "before_relaxation": {"source": "a calculated one from the Materials Project", "space_group": "P-31m", "cell": {"a": 7.842, "c": 5.292}, "sites": [["Ta", "2c", "1/3", "2/3", 0], ["Ta", "2d", "1/3", "2/3", 0.5], ["Ta", "6k", 0.2387, 0, 0.2578], ["Al", "6k", 0.4012, 0, 0.7522], ["B", "1a", 0, 0, 0]]}}, "notes_on_the_results": {"notes": ["No lower state came from starting with parallel or opposed spins."]}, "run_times": {"relaxation_and_ground_state": ["The learned potential PET-MAD, first guess at the structure, which DFT may not use (17 atoms): 10 s on 4 vCPUs (AMD EPYC).", "Our DFT code, r²SCAN single point, 4 runs (17 atoms): from 13 s (175 k-points, light settings) to 18 s (45 k-points, spin-polarised) on 4 vCPUs (AMD EPYC), summing to 58 s.", "Our DFT code, r²SCAN single point, 8 runs: from 8 s (17 atoms, 175 k-points, spin-polarised, light settings) to 40 s (34 atoms, 96 k-points, spin-polarised, light settings) on 16 vCPUs (AMD EPYC), summing to 2.1 min.", "Our DFT code, r²SCAN relaxation (17 atoms, 175 k-points, 6 steps): 10 s on 16 vCPUs (AMD EPYC).", "Our DFT code, r²SCAN single point with band energies (17 atoms, 200 k-points, bands at 120 k-points): 14 s on 16 vCPUs (AMD EPYC).", "Our DFT code, r²SCAN single point with density of states (17 atoms, 81 k-points, 648-point k-mesh for the density of states): 11 s on 16 vCPUs (AMD EPYC).", "Our DFT code, r²SCAN+SOC single point with density of states (17 atoms, 81 k-points, 648-point k-mesh for the density of states): 31 s on 16 vCPUs (AMD EPYC).", "Together these used 56 vCPU-minutes."]}}